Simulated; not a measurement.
{"formula": "Cs3MnF7", "space_group": "P4/mbm", "property": "band gap", "method": {"name": "HSE06, without phonons or spin–orbit coupling", "program": "dft", "known_error": "In our tests on 44 magnetic insulators of 3d metals, HSE06 missed the measured gap, mostly an edge of absorption, by 0.7 eV on average, and was usually too wide."}, "notes": ["The least direct gap is taken within one spin.", "Excitations within a partly filled d shell can absorb light far below this gap.", "The remaining notes are on the crystal's structure and ground state.", "r²SCAN+U can choose the wrong magnetic order, or give one to a crystal that really has none."], "caution": "The crystal's structure or ground state is in some doubt; see the notes after the results.", "structure": {"cell": {"a": 8.337, "c": 6.24}, "sites": [["Cs", "2a", 0, 0, 0], ["Cs", "4h", 0.1914, 0.6914, 0.5], ["Mn", "2d", 0, 0.5, 0], ["F", "2b", 0, 0, 0.5], ["F", "4g", 0.1537, 0.6537, 0], ["F", "8k", 0.3919, 0.8919, 0.2072]], "relaxed_in": "r²SCAN+U (U = 1.7 eV on Mn)", "starting_structure": "a measured one from the Crystallography Open Database"}, "values": {"band_gap_eV": 4.03, "gap_type": "between opposite spins", "valence_top_at": "Γ", "conduction_bottom_at": "Z", "least_direct_gap_eV": 4.04, "least_direct_gap_at": "Z", "sizes_of_the_largest_moments_within_atomic_spheres_μB": {"Mn": 2.54}}, "ground_state": {"method": "r²SCAN+U", "program": "dft", "energy_above_hull_meV_per_atom": 0, "band_gap_eV": 2.6, "magnetic_order": "ferromagnetic", "kind_of_order_is_decided_in_this_method": false}, "notes_on_the_results": {"notes": ["The valence top is in the minority spin, and the conduction bottom in the other.", "The remaining notes are on the crystal's structure and ground state.", "The magnetic order is undecided, since the lowest states are too close to rank with confidence."]}, "run_times": {"this_property": ["HSE06 single point (22 atoms, 16 k-points, spin-polarised): 40 s on 16 vCPUs (AMD EPYC)."]}}